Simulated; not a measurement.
{"formula": "Li2Pt3B", "space_group": "P4_332", "property": "sound speeds, the Debye temperature, and rough estimates of the thermal conductivity", "method": {"name": "Christoffel's equation for sound, starting from the crystal as relaxed in r²SCAN+D4", "program": "dft", "in_general": "The elastic constants, from strained cells in the ground state's own method, give the speeds and the Debye temperature. Cahill's model gives the conductivity of a glass, and Slack's formula a rough one for the crystal, with no scattering calculated and the anharmonicity guessed from Poisson's ratio. In our test on 51 measured crystals, with r²SCAN's elastic constants, Slack's was typically off by a factor of 2.6, either way. The ground state's own program gives the stresses. Our own scripts fit the elastic constants to them, and apply the published formulas."}, "caution": "Some of these results are doubtful; see the notes after them.", "structure": {"cell": {"a": 6.769}, "sites": [["Li", "8c", 0.4465, 0.4465, 0.4465], ["Pt", "12d", 0.125, 0.6882, 0.5618], ["B", "4a", 0.125, 0.125, 0.125]], "relaxed_in": "r²SCAN+D4", "starting_structure": "a measured one from the Crystallography Open Database"}, "values": {"longitudinal_sound_speed_of_a_polycrystal_in_km/s": null, "shear_sound_speed_of_a_polycrystal_in_km/s": null, "Debye_mean_of_the_sound_speeds_in_km/s": null, "highest_sound_speed_in_any_direction_in_km/s": null, "lowest_sound_speed_in_any_direction_in_km/s": null, "acoustic_impedance_of_a_polycrystal_in_MRayl": null, "Debye_temperature_from_the_elastic_constants_in_K": null, "least_lattice_thermal_conductivity_at_300_K_by_Cahill's_model_in_W/(m_K)": null, "lattice_thermal_conductivity_at_300_K_by_Slack's_formula_in_W/(m_K)": null}, "notes_on_the_results": {"notes": ["Sound, from the elastic constants by the DFT code's r²SCAN+D4: there are no speeds to give.", "Stiffness: a strain of about 2% moves atoms by up to 0.19 Å, which gains up to 8 meV per atom, so the crystal is unstable or nearly so, and there are no reliable elastic constants.", "A linear fit to the stresses all the same gives, in GPa, C₁₁ = 210, C₁₂ = 146, C₄₄ = 55.5 (atoms relaxed under strains of about 2%). Hill's mean of those gives a bulk modulus of 168 GPa and a shear modulus of 44.6 GPa. These numbers may be far off, and don't count as results."]}, "run_times": {"this_calculation": ["r²SCAN+D4 relaxation in a fixed cell for the elastic constants, 3 runs (24 atoms, 10×10×10 k-mesh): from 45 s (2 steps) to 24 min (14 steps) on 16 vCPUs, summing to 40 min.", "r²SCAN+D4 single point for the elastic constants (24 atoms, 10×10×10 k-mesh): 32 s on 16 vCPUs (Intel Xeon).", "Together these used 11 vCPU-hours."]}}